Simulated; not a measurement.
{"formula": "Y3Ni3In", "space_group": "Cmcm", "property": "optical response and colour of a metal", "method": {"name": "r²SCAN", "program": "dft", "known_error": "In our tests on 21 metals, its reflectance near 633 nm missed the measured one by 4 percentage points in the median, but by 19 to 28 in copper, TiN and AuAl₂, and in an earlier test by 38 in VN."}, "notes": ["The spectrum is that of independent particles, without local fields or spin–orbit coupling. The free electrons' damping isn't calculated, but taken as 0.1 eV. The transitions between bands are smeared by 0.1 eV, and their lifetimes, which would smooth peaks and dips, are left out.", "A reflectance is a flat surface's at normal incidence, and the colour is that of its mirror reflection in daylight. They and ε are means over polarisations. The film is free-standing and has that mean ε, and the sunlight is AM1.5G. The sphere is far smaller than the wavelength, and a value for a range is a mean over photon energy.", "The lowest plasmon is taken as the first energy at which ε₁ rises through zero with an ε₂ under 2, or under 5 if that zero is sharp. The strongest peak of energy loss can lie far higher. Over 8 eV ε₁ often grazes zero, so the plasmon can be many eV wide, and another zero could have counted. Its energy hasn't been tested against measurement."], "structure": {"cell": {"a": 4.265, "b": 9.876, "c": 13.306}, "sites": [["Y", "4c", 0, 0.016, 0.25], ["Y", "8f", 0, 0.2994, 0.1041], ["Ni", "4c", 0, 0.7234, 0.25], ["Ni", "8f", 0, 0.4047, 0.6007], ["In", "4a", 0, 0, 0]], "relaxed_in": "r²SCAN", "starting_structure": "a guess, made by putting other elements into a structure that a learned potential had relaxed, and scaling its cell"}, "values": {"unscreened_plasma_energy_of_free_electrons_eV": 2.9, "least_unscreened_plasma_energy_over_polarisations_eV": 2.28, "polarisation_of_plasmon_and_onset": "along a", "lowest_plasmon_eV": 13.17, "interband_onset_eV": null, "reflectance_percent": {"450 nm": 53, "550 nm": 55, "633 nm": 56, "650 nm": 56}, "permittivity_at_633_nm": {"ε1": -3.4, "ε2": 18}, "interband_ε2": {"0.5 eV": 88, "0.75 eV": 51, "1 eV": 35, "1.25 eV": 26, "1.5 eV": 21, "2 eV": 18, "3 eV": 11, "5 eV": 5.6}, "plasmonic_quality_−ε1/ε2_at_633_nm": 0.19, "colour_CIELAB": {"L*": 79, "a*": 0, "b*": 1, "C*": 1}, "sunlight_absorbed_by_an_opaque_piece_percent": 40, "daylight_through_a_10_nm_film_percent": 26, "width_of_hyperbolic_range_eV": 0.0, "absorption_of_a_small_sphere_in_water_um2_per_um3": {"400 to 700 nm": 18, "700 to 1350 nm": 5.9}, "mean_interband_ε2_from_800_to_2500_nm": 40}, "ground_state": {"method": "r²SCAN", "program": "dft", "energy_above_hull_meV_per_atom": 53, "magnetic_order": "none"}, "notes_on_the_results": {"notes": ["The free electrons' plasma energy is 2.90 eV (3.6 along a, 2.3 along b and 2.6 along c). The plasmon is given for light polarised along a, where the crystal conducts best. That polarisation's ε₁ first rises through zero at 4.92 eV, but with an ε₂ of 5.8 that is too damped to count as a plasmon. The lowest zero that is sharp, or has little loss, is the plasmon at 13.17 eV.", "For light polarised along a, the ε₂ of the transitions between bands is already over 1 at 0.3 eV, the lowest energy that is looked at, so no onset is given. A clear window, in which it stays under 1 just above the plasmon, is looked for only where the plasmon lies under 5 eV.", "At 633 nm, depending on the polarisation, it reflects 51% along a, 57% along b and 59% along c, a contrast of 9 points by the unrounded values.", "The absorption of a small sphere of it in water has no strong, clear peak between 0.5 and 5 eV, but rises to 79 μm² per μm³ by 5 eV. The sphere's plasmon needs ε₁ near −3.5 and a small ε₂.", "From 1.57 eV to 1.73 eV, ε₁ is negative for one polarisation and positive for another, and that is the widest of several such stretches. But to count as hyperbolic it has to be larger in size than ε₂ in both, and no such range is 0.05 eV wide. Within that stretch it comes nearest at 1.64 eV, where ε is −3.9 + 15i along a, 0.99 + 23i along b and −4.9 + 26i along c."]}, "run_times": {"this_property": ["r²SCAN single point with independent-particle optics (14 atoms, 240 k-points, 120-point k-mesh for the optics, 243 bands, k·p interpolation between the k-points): 4.6 min on 4 vCPUs (Intel Xeon)."]}}